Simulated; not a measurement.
{"defect": "Al in place of W", "place": "in the electrode's outer plane at interface 1", "stack": "orthorhombic Hf₀.₅Zr₀.₅O₂ between W(001) electrodes with 6.0 more O per nm²", "series": ["The electrode's outermost W site at interface 1, in a stack of orthorhombic Hf₀.₅Zr₀.₅O₂ between W(001) electrodes with 6.0 more O per nm², by what takes it", "Al in place of W, in a stack of orthorhombic Hf₀.₅Zr₀.₅O₂ between W(001) electrodes with 6.0 more O per nm², by its depth"], "model": "The clean cell has 274 atoms and an area of 133 Å², with sides of 11.4 and 11.7 Å. It repeats the electrode and the oxide with no vacuum, so it's a shorted capacitor with two interfaces, whose outer planes of metal are 18.6 Å apart. The electrode is 6 atomic planes of bcc W(001). It's strained by +3.0% and −1.2% in the plane, to fit the oxide, which has r²SCAN's lattice. The oxide has 8 O atoms beyond its formula for each interface. Its interior is polarised across the layers, from interface 2 towards interface 1, and its planes of Hf and Zr alternate. From interface 1 to 2, its planes of 10 cations have 18, 20, 20, 20, 20, 20 and 18 O atoms before, between and after them. The learned potential PET-MAD annealed its faces from 2200 K, with springs that kept the electrode whole and the layers from mixing. r²SCAN took the lowest of 3 such stacks, tried 14 local disturbances on it (none of the last round lowered it by over 0.06 eV), and relaxed its atoms and period. It is one model, and a real interface has many structures. ", "method": "Plane-wave PAW DFT, with waves that fade out about a cutoff of 510 eV and end at 561, a shifted 2×2×1 k-mesh and 0.2 eV of Gaussian smearing, extrapolated to none. The meta-GGA r²SCAN relaxed all the atoms. The screened hybrid HSE06, the meta-GGA LAK and the GGA PBEsol are single points on its structures. Each functional's last run had a search for lower electronic states, and a free spin unless a note says otherwise. A hybrid gives the oxide the widest gap of these, and is the least suited to the metal. The learned potential PET-MAD relaxed 11 starts at this site. r²SCAN relaxed 3 of the resulting forms. Before r²SCAN's lowest form was chosen, another learned potential relaxed 64 distortions of the best so far, and r²SCAN relaxed 1 of the new forms that it gave. The lattice is the clean stack's. Every formation energy includes r²SCAN's step to a 4×4×1 mesh, which is +0.02 eV. The oxide's band edges are its bulk's in the same functional, lined up by the potential at its inner atoms. The cell is neutral, so any charge on the defect comes from the electrodes, whose Fermi level sets it. Every value is for this cell's 7.5 × 10¹³ defects per cm², with no correction to a lone defect. Inside the oxide that density favours smaller charges, lowers a positive defect's levels and raises a negative one's. No value has vibrations or temperature.", "known_errors": "Against 10 measured barriers for electrons, in stacks with stoichiometric interfaces, HSE06 was 1.34 eV off on average (42% of their size), mostly too low. That failed our check, as it did no better between like cases than predicting no change. Against 8 measured barriers for electrons, in stacks with oxidised interfaces, HSE06 was 0.80 eV off on average (25% of their size), mostly too low. That failed our check, as it did no better between like cases than predicting no change. A defect's shift of the barrier had the measured sign in 9 of 9 cases in HSE06, as a median over sites, though 7 of those medians were under 0.1 eV. No formation energy or size of a shift was checked. Where this model's barriers differ from a real gate's, a defect inside the oxide can take another charge there, and its energy differs by about its charge times that. In r²SCAN, doubling the cell's area (at one k-point) lowered the formation energies of charged defects inside the oxide by 0.07 to 0.21 eV in HfO₂ (four cases, averaging 3.5% of their mean size) and by 0.4 to 0.5 eV in SiO₂ (three, 23%). It moved two in amorphous Al₂O₃ by −0.1 and +0.7 eV, the second of which had rebuilt the small cell's glass, and two at an interface by up to 0.06 eV. A harder search, from other random starts, agreed within 0.02 eV in 22 of 23 sampled cases, and lowered one O vacancy in a glass by 1.4 eV (23%). Both used only PET-MAD. Further starts from another learned potential lowered 5 of 50 cases by over 0.1 eV, by a median of 0.4 eV (19%) and up to 4.8, and the method says whether this case had those. No search annealed, so a lower form can still be missed, above all in a glass.", "notes": ["In HSE06 and LAK the spins of far atoms differ from the clean stack's, which adds noise to that energy."], "conventions": "A formation energy exchanges atoms with fcc Al and bcc W. A solid element has its r²SCAN structure and no spin, and a hybrid's energy for a metal is a doubtful zero. Edges and peaks count from the Fermi level, and the near atoms' places from the defect, with z rising through the oxide from interface 1 to 2. The barrier runs from the Fermi level to the oxide's conduction edge. The bands' shift fades towards a far electrode because the two are shorted. The barrier's shift follows that of the bands back to the nearer interface, and a positive one raises the electrode's effective work function.", "the_site_in_the_clean_stack_in_r²SCAN": [{"atom": "W70", "bonds_angstrom": ["O 2.04", "O 2.07", "W 2.64", "W 2.71", "W 2.77", "W 2.84", "W 3.07", "W 3.12"], "bader_charge": 0.73}], "formation_energy_eV": {"HSE06": -1.37, "LAK": -1.29, "r²SCAN": -1.31, "PBEsol": -1.09}, "electron_barrier_of_the_clean_interface_eV": {"HSE06": 1.6, "LAK": 1.27, "r²SCAN": 1.24, "PBEsol": 1.06}, "shift_of_that_barrier_eV": {"HSE06": -0.17, "LAK": -0.15, "r²SCAN": -0.14, "PBEsol": -0.11}, "agreement_of_the_functionals": {"formation_energy": "the same sign in all, with a spread of 0.28 eV, or 22% of its mean size", "shift_of_the_barrier": "the same sign in all, with a spread of 0.06 eV, or 42% of its mean size"}, "relaxed_structure": {"r²SCAN": {"bonds_angstrom": {"Al275": {"O84": 1.82, "O88": 1.84, "O261": 1.88, "W55": 2.68, "W64": 2.92}}, "largest_move_of_a_host_atom_angstrom": {"within 5 Å": 0.26, "beyond": 0.1}, "near_atoms_angstrom": {"Al275": [0.0, 0.0, 0.0], "O84": [-1.37, -0.08, 1.2], "O88": [0.58, -1.55, 0.81], "O261": [1.23, 0.98, 1.04], "W55": [-0.54, 1.58, -2.1], "W64": [1.99, -0.24, -2.12], "W77": [1.79, 2.23, -0.62], "Zr93": [-1.02, -2.03, 2.11], "W71": [-2.82, 1.12, -0.65], "Zr98": [2.19, -0.62, 2.13], "O83": [-0.94, 2.56, 1.56], "W78": [2.25, -2.37, -0.56], "W59": [-2.41, -1.13, -2.11], "Zr94": [-2.16, 1.24, 2.57], "W65": [0.13, -2.93, -2.08], "Zr95": [0.99, 2.82, 2.16], "W67": [-0.94, 3.56, -0.3]}}}, "other_minima_without_the_electronic_search": {"r²SCAN": [{"eV_higher": 0.72, "bonded_to": "three O and two W"}]}, "electrons": {"HSE06": {"oxide_edges_nearest_the_defect_in_the_clean_stack_eV": {"valence": -3.97, "conduction": 1.6}, "bader_charges": {"Al275": 2.19, "O84": -1.49, "O88": -1.48, "O261": -1.47, "W55": -0.49, "W64": -0.07}, "their_changes_from_the_clean_stack": {"O84": -0.16, "O88": -0.18, "O261": -0.17, "W55": -0.45, "W64": -0.11}, "spin_on_the_near_atoms_muB": 0.26, "shift_of_the_oxide's_bands_eV_by_distance_from_that_interface": {"4 Å": -0.15, "7 Å": -0.13, "10 Å": -0.11, "12 Å": -0.09, "15 Å": -0.07}}, "LAK": {"oxide_edges_nearest_the_defect_in_the_clean_stack_eV": {"valence": -3.31, "conduction": 1.27}, "bader_charges": {"Al275": 2.21, "O84": -1.48, "O88": -1.47, "O261": -1.46, "W55": -0.54, "W64": -0.06}, "their_changes_from_the_clean_stack": {"O84": -0.16, "O88": -0.17, "O261": -0.17, "W55": -0.51, "W64": -0.12}, "spin_on_the_near_atoms_muB": 0.66, "shift_of_the_oxide's_bands_eV_by_distance_from_that_interface": {"4 Å": -0.13, "7 Å": -0.12, "10 Å": -0.1, "12 Å": -0.07, "15 Å": -0.06}}, "r²SCAN": {"oxide_edges_nearest_the_defect_in_the_clean_stack_eV": {"valence": -3.21, "conduction": 1.24}, "bader_charges": {"Al275": 2.19, "O84": -1.47, "O88": -1.46, "O261": -1.45, "W55": -0.49, "W64": -0.08}, "their_changes_from_the_clean_stack": {"O84": -0.17, "O88": -0.19, "O261": -0.18, "W55": -0.45, "W64": -0.12}, "spin_on_the_near_atoms_muB": 0.0, "shift_of_the_oxide's_bands_eV_by_distance_from_that_interface": {"4 Å": -0.11, "7 Å": -0.1, "10 Å": -0.09, "12 Å": -0.07, "15 Å": -0.05}}, "PBEsol": {"oxide_edges_nearest_the_defect_in_the_clean_stack_eV": {"valence": -2.81, "conduction": 1.06}, "bader_charges": {"Al275": 2.08, "O84": -1.42, "O88": -1.41, "O261": -1.4, "W55": -0.41, "W64": -0.09}, "their_changes_from_the_clean_stack": {"O84": -0.18, "O88": -0.19, "O261": -0.19, "W55": -0.35, "W64": -0.1}, "spin_on_the_near_atoms_muB": 0.0, "shift_of_the_oxide's_bands_eV_by_distance_from_that_interface": {"4 Å": -0.1, "7 Å": -0.08, "10 Å": -0.07, "12 Å": -0.05, "15 Å": -0.04}}}, "run_times": ["search of the defect's forms with the learned potential PET-MAD (274 atoms): 152 s on 16 vCPUs (Intel Xeon).", "relaxation with r²SCAN, 5 runs (274 atoms): 97 to 510 s each on 32 vCPUs (AMD EPYC, Intel Xeon).", "single point with r²SCAN, 4 runs (274 atoms): 347 to 4,589 s each on 32 vCPUs (AMD EPYC, Intel Xeon).", "relaxations with a learned potential, and not DFT (274 atoms): 12 s on one shared H100.", "single point with HSE06 (274 atoms): 322 s on one H200.", "single point with HSE06 (274 atoms): 466 s on one H100.", "single point with LAK, 2 runs (274 atoms): 4,591 to 5,493 s each on 32 vCPUs (AMD EPYC, Intel Xeon).", "single point with PBEsol, 2 runs (274 atoms): 509 to 1,152 s each on 32 vCPUs (AMD EPYC, Intel Xeon)."]}